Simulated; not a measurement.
{"formula": "LiFePO4", "space_group": "Cmcm", "property": "magnetic ordering temperature, exchange couplings and magnons", "method": {"name": "r²SCAN+U (U = 2.5 eV on Fe) fit to collinear orders' energies, with a classical Monte Carlo", "program": "The DFT code and UppASD 6.0.2", "known_error": "On oxides and fluorides with a U it was mostly too low, and came within a quarter of the measured ordering temperature for 7 of 9 in our first test but only 1 of 11 in a second, where it gave 0.1 to 2 times the measured one, and it was far too high for a ferromagnetic iodide."}, "notes": ["These values belong to the calculated collinear order, which may well not be the real one, and another order would have others.", "The couplings are from the energies of collinear orders, with the relaxed crystal held. 15 runs were made, in cells of up to 28 atoms. The k-meshes have 30 to 60 points.", "The model leaves out anisotropy, which can hold a collinear order against a small gain.", "The Curie–Weiss temperature is much rougher than an ordering temperature, and can have the wrong sign where couplings compete.", "A coupling's neighbours are the number of such pairs that an atom of its first site has, on average.", "With the same couplings, quantum spins S would have mean-field and Curie–Weiss temperatures (S + 1)/S times as large as these classical ones.", "With a U the couplings and magnons may still be too strong. Classical spins order too low, which can hide that in the temperature.", "The remaining notes are on the crystal's structure and ground state.", "The measured crystal that matches it was made under high pressure, and may be only metastable at normal pressure.", "A real form can lie above another if it is made at high pressure or temperature. DFT can also misrank two forms, as r²SCAN puts rutile above anatase, and hcp Co above bcc.", "In our tests on oxides, the gap in r²SCAN with a U missed measured ones by 0.5 eV on average, and was about as often too wide as too narrow.", "r²SCAN+U can choose the wrong magnetic order, or give one to a crystal that really has none."], "caution": "Some of these results are doubtful; see the notes after them.", "structure": {"cell": {"a": 5.588, "b": 8.252, "c": 6.15}, "sites": [["Li", "4c", 0, 0.3358, 0.25], ["Fe", "4a", 0, 0, 0], ["P", "4c", 0, 0.6494, 0.25], ["O", "8f", 0, 0.2458, 0.5449], ["O", "8g", 0.2217, 0.5349, 0.25]], "relaxed_in": "r²SCAN+U (U = 2.5 eV on Fe)", "starting_structure": "a measured one from the Crystallography Open Database"}, "values": {"neel_temperature_K": null, "mean_field_temperature_K": null, "curie_weiss_temperature_K": -23, "model_keeps_the_order": false, "magnon_bandwidth_meV": null, "mean_spins_with_what_they_induce_μB": {"Fe": 4.0}, "chief_couplings": [{"pair": "Fe–Fe", "distance_Å": 3.07, "neighbours": 2, "spins": "opposed", "J_meV": -0.29}, {"pair": "Fe–Fe", "distance_Å": 4.98, "neighbours": 4, "spins": "parallel", "J_meV": 0.11}, {"pair": "Fe–Fe", "distance_Å": 5.59, "neighbours": 2, "spins": "parallel", "J_meV": -0.78}, {"pair": "Fe–Fe", "distance_Å": 5.86, "neighbours": 8, "spins": "opposed", "J_meV": -0.55}, {"pair": "Fe–Fe", "distance_Å": 6.15, "neighbours": 2, "spins": "parallel", "J_meV": -0.04}, {"pair": "Fe–Fe", "distance_Å": 6.38, "neighbours": 4, "spins": "opposed", "J_meV": 0.07}]}, "measured": ["Measured on LiFePO4 (Pnma): Curie-Weiss temperature -78 K (give or take 15, a mean over directions, from the magnetic susceptibility, on a single crystal)."], "ground_state": {"method": "r²SCAN+U", "program": "dft", "energy_above_hull_meV_per_atom": 12, "magnetic_order": "antiferromagnetic"}, "notes_on_the_results": {"notes": ["They are fitted to E = −Σ J e·e over pairs of unit vectors, so a positive J favours parallel spins. There are 6 couplings, out to 6.4 Å, which take in those of longer bonds. The fit misses the energies by 0.00 meV per spin, where those energies span 4.9 meV per spin.", "All of one atom's couplings add up to: Fe +3.54 meV. In such a sum each counts as positive where it favours this order. In the model, parallel spins lie 4.7 meV per spin above this order, with the structure held.", "Cooled in UppASD, the model ends in a spiral or canted state, 0.21 meV per spin below this order. That gain is 10.5% of the cooled state's energy. In that state the Fe–Fe pairs at 5.59 Å that are parallel in this order have a mean cosine of −0.22, and the Fe–Fe pairs at 5.86 Å that are opposed in this order have a mean cosine of −0.62.", "In a classical Monte Carlo (UppASD) the cooled state orders at 10 K, against 15 K in mean field. Since that state isn't the collinear order that was calculated, neither of its temperatures is given as a value.", "The remaining notes are on the crystal's structure and ground state.", "The crystal lies 12 meV per atom above another structure of this formula, a measured one (COD 4001845) in space group Pnma.", "In rougher runs, whose k-points may differ, another magnetic order has nearly the lowest one's energy, and a gap in r²SCAN+U that is about 0.6 eV narrower."]}, "run_times": {"this_property": ["r²SCAN+U single point, 10 runs (spin-polarised): from 12 s (14 atoms, 60 k-points) to 27 s (28 atoms, 30 k-points) on 4 vCPUs (AMD EPYC), summing to 3.5 min.", "r²SCAN+U single point, 5 runs (28 atoms, 36 k-points, spin-polarised): 9 to 14 s each on 16 vCPUs (AMD EPYC), summing to 60 s.", "UppASD, classical Heisenberg Monte Carlo temperature scan with the model's ground state (2 spins and 22 couplings per cell, supercells of some thousands of spins): 17 s on 16 vCPUs (Intel Xeon).", "Together these used 34 vCPU-minutes."]}}